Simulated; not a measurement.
{"formula": "Fe4Pt5Zn", "space_group": "P4/mmm", "property": "magnetic ground state among collinear orders", "method": {"name": "r²SCAN", "program": "dft", "known_error": "On metals of V to Ni other than oxides and halides in our tests, it told rightly whether a magnet has a net moment or is an antiferromagnet in 82 of 96, made strong magnets' net moments 14% too large on average, and gave moments to 13 of 22 that have no magnetic order. Its competing phases and elements may have used any of our builds. Put on one zero, their energies agreed within 0.13 meV per atom in nine of ten, but about one magnetic run in fifty ended in another state."}, "notes": ["The moments are spins alone, and a site's is that within a sphere whose radius is about 0.4 of its atom's shortest bond.", "A label such as Fe1 counts that element's sites, in the structure's order.", "The values with spin–orbit coupling rest on a further run, with no atom moved and the spins started along c. All the others leave it out.", "Moments that are too large can reverse the polarisation's sign, as they do in iron.", "r²SCAN puts the magnetic metals Cr, Fe and Co too low in energy beside many of their compounds, so one that has been made can seem unstable, most of all where that element is among its competing phases.", "In our tests r²SCAN made most magnetic metals' net moments too large, a few by over half. A weak moment can be several times too large, and even a large one may not be real."], "caution": "Some of these results are doubtful; see the notes after them.", "values": {"magnetic_order": "ferromagnetic", "kind_of_order_is_decided_in_this_method": true, "net_moment_μB_per_formula_unit": 14.47, "magnetisation_T": 1.21, "site_moments_μB": {"Fe1": 3.31, "Fe2": 3.32, "Pt1": 0.43, "Pt2": 0.43, "Pt3": 0.22}, "spin_polarisation_at_fermi_level_percent": -52, "with_spin_orbit": {"sizes_of_spin_moments_μB": {"Fe": 3.29, "Pt": {"from": 0.22, "to": 0.42}}, "net_spin_moment_μB_per_formula_unit": 14.33}, "without_it_on_the_same_k_points": {"sizes_of_spin_moments_μB": {"Fe": 3.3, "Pt": {"from": 0.22, "to": 0.42}}, "net_spin_moment_μB_per_formula_unit": 14.35}, "list_of_orders": [{"order": "parallel spins", "energy_meV_per_magnetic_atom": 0}, {"order": "spins opposed in none of the Fe1–Fe1 pairs at 2.76 Å, none of the Fe1–Fe2 pairs at 3.68 Å, none of the Fe1–Fe1 pairs at 3.69 Å and all of the Fe2–Fe2 pairs at 7.31 Å", "energy_meV_per_magnetic_atom": 9.1}, {"order": "spins opposed in none of the Fe1–Fe1 pairs at 2.76 Å, none of the Fe1–Fe2 pairs at 3.68 Å, all of the Fe1–Fe1 pairs at 3.69 Å and none of the Fe2–Fe2 pairs at 7.31 Å", "energy_meV_per_magnetic_atom": 13.2}, {"order": "spins opposed in all of the Fe1–Fe1 pairs at 2.76 Å, all of the Fe1–Fe2 pairs at 3.68 Å, all of the Fe1–Fe1 pairs at 3.69 Å and all of the Fe2–Fe2 pairs at 7.31 Å", "energy_meV_per_magnetic_atom": 70}]}, "structure": {"cell": {"a": 2.756, "c": 18.362}, "sites": [["Fe", "2g", 0, 0, 0.1004], ["Fe", "2g", 0, 0, 0.301], ["Pt", "1c", 0.5, 0.5, 0], ["Pt", "2h", 0.5, 0.5, 0.2008], ["Pt", "2h", 0.5, 0.5, 0.4003], ["Zn", "1b", 0, 0, 0.5]], "relaxed_in": "r²SCAN", "starting_structure": "a calculated one from the Alexandria database"}, "ground_state": {"method": "r²SCAN", "program": "dft", "energy_above_hull_meV_per_atom": 4}, "notes_on_the_results": {"notes": ["By their coarse meshes of k-points, the list's energies can be several meV off.", "The polarisation is averaged over about 0.1 eV, and is negative since it favours the minority spin.", "This is the lowest state found from 27 collinear starts. The list's distances and energies, per Fe, are from rougher runs with fewer k-points, on the structure relaxed from parallel spins. With the full k-points, and relaxed only where that promised a gain, the best other state lies 9.8 meV per Fe higher. The list leaves out further states, from +23 up."]}}